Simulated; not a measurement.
{"formula": "Ta2RuSi2", "space_group": "P4/mbm", "property": "relaxed structure and formation energy", "method": {"name": "r²SCAN", "program": "dft", "known_error": "On alloys and other crystals with few anions or none in our tests, it missed measured formation enthalpies by 0.05 eV per atom and volumes by 1.5% on average. Its competing phases and elements may have used any of our builds. Put on one zero, their energies agreed within 0.13 meV per atom in nine of ten, but about one magnetic run in fifty ended in another state."}, "notes": ["A learned potential took the relaxation's first steps, and DFT finished it. No distortion of lower symmetry was looked for, except any that an order of spins or orbitals brings, so the crystal may be unstable against one.", "The values with spin–orbit coupling rest on a further run, with no atom moved. All the others leave it out.", "The hull is built from a list of measured and predicted phases of these elements, in the same method. Most of those were relaxed by a learned potential and then loosely by DFT, which in a few left the potential's cell as it was.", "In our tests the cohesive energies of 22 transition metals missed by 0.4 eV per atom on average, and a compound carries its elements' errors in proportion.", "The states at the Fermi level are averaged over about 0.1 eV.", "The formation energy is relative to bcc Ta, hcp Ru and diamond Si.", "Our list of phases has no other structure of this formula, so none was compared."], "values": {"formation_energy_eV_per_atom": -0.604, "energy_above_hull_meV_per_atom": 72, "cohesive_energy_eV_per_atom": 6.91, "band_gap_eV": 0.0, "states_at_fermi_level_per_eV_per_atom": 0.15, "unenhanced_sommerfeld_coefficient_mJ_per_K2_per_mol_of_atoms": 0.35, "density_g_per_cm3": 11.54, "volume_Å3_per_atom": 14.94, "magnetic_order": "none", "formation_energy_with_spin_orbit_eV_per_atom": -0.604, "band_gap_with_spin_orbit_eV": 0.0, "states_at_fermi_level_with_spin_orbit_per_eV_per_atom": 0.16, "dimensions_of_bonding": 3, "is_polar": false, "nearest_neighbours_Å": {"Ru–Si": 2.35, "Ta–Si": 2.67}, "neighbours": {"Ta": "6 Si (2 at 2.67 and 4 at 2.73 Å), 5 Ta (1 at 2.75 and 4 at 3.22 Å) and 4 Ru at 3.05 Å", "Ru": "4 Si at 2.35 Å and 8 Ta at 3.05 Å [cuboctahedron]", "Si": "2 Ru at 2.35 Å, 1 Si at 2.36 Å and 6 Ta (2 at 2.67 and 4 at 2.73 Å)"}, "lowest_mixture_of_other_formulas": [{"formula": "Ta5Si3", "space_group": "I4/mcm", "share_of_atoms": 0.436, "formation_energy_eV_per_atom": -0.669, "structure_is_from": "the Materials Project"}, {"formula": "TaRuSi", "space_group": "Pnma", "share_of_atoms": 0.382, "formation_energy_eV_per_atom": -0.709, "structure_is_by_analogy": true}, {"formula": "Ru2Si3", "space_group": "Pbcn", "share_of_atoms": 0.182, "formation_energy_eV_per_atom": -0.623, "structure_is_from": "the Materials Project"}], "energy_above_that_mixture_meV_per_atom": 72}, "structure": {"cell": {"a": 6.058, "c": 4.071}, "sites": [["Ta", "4g", 0.1604, 0.6604, 0], ["Ru", "2b", 0, 0, 0.5], ["Si", "4h", 0.362, 0.862, 0.5]], "relaxed_in": "r²SCAN", "before_relaxation": {"source": "a calculated one from the Alexandria database", "space_group": "P4/mbm", "cell": {"a": 6.093, "c": 4.094}, "sites": [["Ta", "4g", 0.1603, 0.6603, 0], ["Ru", "2b", 0, 0, 0.5], ["Si", "4h", 0.362, 0.862, 0.5]]}}, "notes_on_the_results": {"notes": ["No lower state came from starting with parallel spins.", "It has no gap, as the valence and conduction bands overlap, by at least 0.24 eV.", "With spin–orbit coupling it has no gap, as the valence and conduction bands overlap by at least 0.23 eV. Without it there is none, as they overlap by at least 0.24 eV. The two overlaps come from different k-points, so a change in them needn't all be the coupling's."]}, "run_times": {"relaxation_and_ground_state": ["The learned potential PET-MAD, first guess at the structure, which DFT may not use (10 atoms): 16 s on 4 vCPUs (AMD EPYC).", "r²SCAN single point, 5 runs (10 atoms): from 6 s (192 k-points, light settings) to 13 s (588 k-points) on 4 vCPUs (AMD EPYC), summing to 49 s.", "r²SCAN relaxation (10 atoms, 250 k-points, 6 steps): 19 s on 4 vCPUs (AMD EPYC).", "r²SCAN single point with band energies, 2 runs (10 atoms, 300 k-points): 7 s (bands at 163 k-points) and 11 s (bands at 457 k-points) on 16 vCPUs (AMD EPYC).", "r²SCAN single point with band energies (10 atoms, 300 k-points, bands at 14 k-points): 9 s on 4 vCPUs (AMD EPYC).", "r²SCAN single point with density of states (10 atoms, 175 k-points, 1,400-point k-mesh for the density of states): 11 s on 4 vCPUs (AMD EPYC).", "r²SCAN+SOC single point with density of states (10 atoms, 175 k-points, 1,400-point k-mesh for the density of states): 29 s on 16 vCPUs (AMD EPYC).", "r²SCAN+SOC single point with band energies (10 atoms, 175 k-points, bands at 14 k-points): 9 s on 16 vCPUs (AMD EPYC).", "Together these used 22 vCPU-minutes."]}}